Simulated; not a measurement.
{"material": "amorphous SiO₂/largely crystalline HfO₂ with an oxide layer of 75% Sm and 25% Ta", "family": "dipole layers between amorphous silica and largely crystalline hafnia", "design": {"dopant": "Sm", "codopant": "Ta", "share": 25}, "added_cations_1e14_per_cm2": {"Sm": 5.44, "Ta": 1.81}, "method": "Learned potentials made this structure. NEP89 quenched the two films, and PET-MAD relaxed them, and then, with every mass set to 25 u, melted the middle of the stack at 5000 K, held it at 3200 K for 4.5 ps, cooled it to 1400 K in 9 ps and then to 100 K, and relaxed it. r²SCAN in our DFT code at 500 eV (PAW, Γ point, dipole correction) then relaxed it for up to 12 steps, towards 0.12 eV/Å. Atoms tagged 0 stayed where the potentials put them, and those tagged 2 moved as one body. The undoped stacks' and crystalline oxides' values were calculated beforehand in our DFT code, with the same PAW files. A threshold shift is the vacuum step of a blank, which is the same stack with a layer of HfO₂, less this stack's. The learned potential is poor for open 4f shells, so it melted Y in place of Sm, and only the DFT relaxation tells the two apart. There Sm is trivalent, with its 4f electrons held in the core, so their levels are left out of the gap.", "check_against_measurements": "This method missed its check: for six elements, differences between mean shifts were 0.32 V off, where 0.25 was allowed and predicting no change gives 0.44. That supports a large change's direction, and not its size. The other quantities are unchecked. No measured shift was compared for Sm.", "limits": "There is no silicon channel, gate metal or fixed charge, and the layer was put at the interface by hand. The potentials have no explicit long-range electrostatics. PET-MAD's energies favour large dipoles more than r²SCAN's do, so it probably exaggerates differences between layers. The slab's free faces can set its gap. The melt's height is fixed by an assumed volume for each oxide, which the added thickness mostly repeats.", "note": "This is one small glass. Its step scatters from glass to glass by 0.6 to 1.2 V, depending on the layer, so only the mean of many is a prediction. A state's shares are as our DFT code divides it among the atoms, and another division would give other shares.", "caution": "Some of these results are doubtful; see the notes after them.", "zero_of_the_shifts": "The blank only adds HfO₂ to HfO₂, which should shift nothing, yet its vacuum step lies 0.26 ± 0.05 V from that of the stack with no layer, for an unknown cause. So the zero of these shifts is unsure by about that much, and those from the blank were mostly more negative than the measured ones.", "threshold_shift_of_all_cells_V": {"mean": -0.351, "standard_error": 0.07, "cells": 128, "mean_from_the_stack_with_no_layer": -0.087}, "r2SCAN": {"vacuum_step_hafnia_less_silica_eV": -0.934, "slab_gap_eV": 3.81, "highest_filled_state_shares": {"O": 0.96, "Si": 0.02, "Hf": 0.01, "Sm": 0.02, "Ta": 0.0}, "lowest_empty_state_shares": {"O": 0.39, "Si": 0.0, "Hf": 0.27, "Sm": 0.01, "Ta": 0.32}, "threshold_shift_V": -0.625, "largest_force_left_eV_per_angstrom": 0.271, "dopants": {"Sm": {"effective_coordination_number": 5.21, "oxygen_bond_angstrom": 2.316, "share_of_its_oxygens_on_Si": 0.43, "share_of_its_oxygens_on_Hf": 0.68}, "Ta": {"effective_coordination_number": 5.6, "oxygen_bond_angstrom": 1.994, "share_of_its_oxygens_on_Si": 0.08, "share_of_its_oxygens_on_Hf": 0.92}}, "Si_O_Si_bridges": 43, "oxygens_on_one_Si": 10, "O_O_bonds": 0}, "structure_from_the_learned_potentials": {"cell_angstrom": [10.5, 10.5, 29.0], "elements": "O O Si O O O O Si Si O O Si O O O Si O O Si Si Si O O Si O O O Si O O Si Si O O O O O Si Si O O O Si Si O O Si O O Si O O O O O O O O O Si O Si Si O O O O Si Si O O Si O Hf O Hf O Hf Hf O O Hf Hf O O O O Hf O O O O O O O Hf O Hf O Hf O Hf O O Hf O O Hf O O O Hf O Hf O O O O O Hf O O O Hf O O O O Hf Hf O Hf Hf Hf O O O Hf O O O O O Hf O O Sm O Ta O O O O O O O Ta Sm O O O O Sm Sm Sm Sm", "tags": "0111010001010011100100100000110011000100101011101110101000011010111101111122111211212222112221121111121221112222222211111211121212211212222112221111111111111111111111", "positions_angstrom": [[2.293, 9.936, 7.033], [7.262, 0.52, 10.417], [7.921, 0.386, 14.614], [2.355, 5.16, 10.705], [10.026, 10.475, 7.238], [8.208, 7.396, 13.096], [7.614, 9.796, 5.929], [3.198, 8.731, 6.438], [0.568, 2.601, 8.506], [3.616, 2.85, 10.041], [9.346, 1.275, 5.141], [3.556, 1.462, 10.813], [1.461, 1.271, 8.514], [9.196, 4.045, 5.272], [5.608, 2.585, 14.284], [6.731, 5.679, 9.542], [6.289, 8.65, 11.807], [6.15, 9.936, 8.085], [1.002, 10.329, 7.932], [9.013, 3.691, 10.374], [3.392, 6.002, 7.315], [3.493, 7.612, 7.591], [10.129, 4.63, 11.066], [0.441, 7.893, 5.638], [5.853, 1.203, 6.123], [0.282, 7.858, 7.28], [1.754, 5.787, 7.381], [6.083, 5.442, 6.58], [7.476, 6.877, 10.366], [4.669, 0.409, 10.171], [0.398, 6.431, 8.09], [9.341, 2.633, 6.062], [7.82, 4.452, 9.577], [4.336, 4.236, 12.63], [2.081, 8.043, 5.366], [0.166, 2.857, 6.964], [4.703, 9.292, 5.957], [2.915, 4.199, 9.515], [6.062, 10.117, 6.468], [10.09, 9.16, 5.057], [2.926, 2.755, 14.343], [6.029, 2.026, 8.584], [4.94, 5.525, 11.905], [9.2, 10.286, 5.833], [0.88, 9.568, 9.404], [1.475, 3.804, 8.934], [0.891, 10.225, 10.903], [9.614, 5.577, 7.494], [9.889, 0.376, 11.184], [4.251, 2.87, 13.5], [9.732, 2.612, 9.39], [6.267, 6.156, 8.023], [3.996, 6.79, 12.006], [4.55, 5.86, 6.113], [2.099, 0.831, 11.004], [10.116, 6.56, 5.126], [7.469, 5.895, 5.807], [5.995, 3.833, 6.584], [8.076, 2.392, 7.041], [6.063, 0.559, 9.288], [4.222, 1.673, 12.287], [9.087, 5.544, 5.918], [8.449, 1.061, 11.445], [3.85, 4.76, 8.284], [1.143, 9.216, 12.127], [0.838, 6.62, 12.349], [5.378, 5.22, 10.34], [0.834, 5.746, 11.016], [6.465, 2.39, 7.066], [8.403, 2.67, 11.484], [0.447, 6.611, 9.662], [7.071, 7.281, 11.91], [4.995, 5.871, 18.895], [8.055, 3.695, 19.244], [4.764, 0.44, 21.934], [8.256, 1.702, 23.513], [2.874, 4.309, 20.162], [1.16, 5.305, 19.636], [4.939, 9.007, 15.603], [6.502, 2.853, 23.941], [0.536, 8.193, 17.696], [4.425, 7.302, 20.144], [10.002, 4.287, 22.41], [10.02, 4.258, 20.266], [4.763, 5.69, 21.928], [10.009, 0.411, 23.887], [1.253, 0.445, 21.929], [4.758, 6.949, 23.51], [3.614, 7.564, 16.177], [3.088, 9.07, 20.345], [10.012, 8.102, 23.94], [8.259, 8.418, 22.126], [4.761, 8.416, 22.121], [7.907, 5.774, 18.929], [1.82, 10.28, 18.678], [4.757, 1.702, 23.513], [6.413, 4.012, 20.377], [4.72, 3.618, 19.038], [1.044, 2.32, 17.856], [6.471, 7.05, 18.054], [5.002, 8.549, 18.593], [1.254, 1.702, 23.511], [4.161, 3.791, 17.152], [1.253, 3.169, 22.12], [1.255, 6.953, 23.506], [4.242, 10.465, 16.781], [10.468, 7.054, 20.057], [9.877, 4.921, 15.855], [6.513, 0.411, 23.884], [4.756, 3.164, 22.118], [3.005, 5.66, 23.872], [10.009, 9.539, 22.413], [8.252, 5.695, 21.929], [3.004, 4.283, 22.407], [8.253, 3.168, 22.122], [1.248, 5.693, 21.926], [6.414, 5.89, 12.528], [9.117, 1.987, 19.053], [0.77, 5.358, 17.667], [9.151, 8.8, 16.889], [2.415, 6.981, 19.274], [3.006, 8.1, 23.938], [6.461, 7.563, 20.411], [3.85, 10.404, 18.659], [6.472, 5.749, 16.469], [6.507, 5.66, 23.886], [9.264, 7.041, 15.636], [6.506, 8.101, 23.943], [1.769, 7.017, 16.451], [6.512, 9.535, 22.415], [8.264, 0.444, 21.931], [9.706, 2.016, 17.016], [8.444, 7.133, 20.249], [6.505, 4.286, 22.412], [6.502, 2.987, 18.13], [10.004, 2.854, 23.94], [3.006, 0.41, 23.88], [8.258, 6.95, 23.514], [3.005, 2.851, 23.938], [9.018, 9.714, 14.874], [10.298, 9.638, 20.284], [1.258, 8.419, 22.116], [10.003, 5.661, 23.882], [3.009, 9.535, 22.413], [6.43, 10.276, 14.737], [1.243, 8.138, 14.903], [2.733, 7.881, 13.201], [7.916, 0.619, 12.935], [7.286, 6.674, 14.942], [4.107, 1.703, 19.299], [7.027, 8.232, 16.363], [9.731, 0.069, 17.303], [0.06, 3.107, 15.502], [4.029, 9.5, 13.885], [8.766, 3.901, 17.236], [1.366, 5.442, 15.297], [1.206, 8.594, 19.506], [0.562, 1.349, 19.751], [8.117, 1.678, 15.546], [8.21, 8.279, 18.586], [5.68, 7.391, 14.42], [8.112, 4.897, 14.742], [10.136, 8.247, 13.517], [6.546, 3.489, 16.017], [2.227, 3.426, 16.206], [5.612, 10.394, 12.703]]}, "structure_after_r2SCAN": {"cell_angstrom": [10.5, 10.5, 29.0], "elements": "O O Si O O O O Si Si O O Si O O O Si O O Si Si Si O O Si O O O Si O O Si Si O O O O O Si Si O O O Si Si O O Si O O Si O O O O O O O O O Si O Si Si O O O O Si Si O O Si O Hf O Hf O Hf Hf O O Hf Hf O O O O Hf O O O O O O O Hf O Hf O Hf O Hf O O Hf O O Hf O O O Hf O Hf O O O O O Hf O O O Hf O O O O Hf Hf O Hf Hf Hf O O O Hf O O O O O Hf O O Sm O Ta O O O O O O O Ta Sm O O O O Sm Sm Sm Sm", "tags": "0111010001010011100100100000110011000100101011101110101000011010111101111122111211212222112221121111121221112222222211111211121212211212222112221111111111111111111111", "positions_angstrom": [[2.293, 9.936, 7.033], [7.252, 0.509, 10.44], [7.978, 0.264, 14.657], [2.371, 5.115, 10.711], [10.026, 10.475, 7.238], [8.257, 7.259, 13.111], [7.614, 9.796, 5.929], [3.198, 8.731, 6.438], [0.568, 2.601, 8.506], [3.62, 2.828, 9.964], [9.346, 1.275, 5.141], [3.511, 1.452, 10.745], [1.461, 1.271, 8.514], [9.196, 4.045, 5.272], [5.677, 2.334, 14.073], [6.764, 5.65, 9.53], [6.403, 8.651, 11.884], [6.15, 9.936, 8.085], [1.002, 10.329, 7.932], [9.028, 3.642, 10.393], [3.392, 6.002, 7.315], [3.493, 7.612, 7.591], [10.152, 4.577, 11.078], [0.441, 7.893, 5.638], [5.853, 1.203, 6.123], [0.282, 7.858, 7.28], [1.754, 5.787, 7.381], [6.083, 5.442, 6.58], [7.478, 6.862, 10.357], [4.649, 0.403, 10.142], [0.398, 6.431, 8.09], [9.341, 2.633, 6.062], [7.86, 4.423, 9.58], [4.395, 4.22, 12.619], [2.081, 8.043, 5.366], [0.166, 2.857, 6.964], [4.703, 9.292, 5.957], [2.911, 4.184, 9.495], [6.062, 10.117, 6.468], [10.09, 9.16, 5.057], [3.056, 2.83, 14.406], [6.029, 2.026, 8.584], [4.986, 5.481, 11.834], [9.2, 10.286, 5.833], [0.884, 9.539, 9.374], [1.464, 3.815, 8.917], [0.936, 10.178, 10.877], [9.614, 5.577, 7.494], [9.89, 0.23, 11.224], [4.287, 2.829, 13.438], [9.742, 2.568, 9.398], [6.267, 6.156, 8.023], [4.074, 6.767, 11.897], [4.55, 5.86, 6.113], [2.031, 0.882, 10.924], [10.116, 6.56, 5.126], [7.469, 5.895, 5.807], [5.995, 3.833, 6.584], [8.076, 2.392, 7.041], [6.062, 0.559, 9.294], [4.066, 1.668, 12.244], [9.087, 5.544, 5.918], [8.469, 0.984, 11.475], [3.85, 4.76, 8.284], [1.336, 9.172, 12.048], [0.872, 6.549, 12.357], [5.42, 5.122, 10.291], [0.852, 5.699, 11.014], [6.465, 2.39, 7.066], [8.451, 2.599, 11.507], [0.451, 6.576, 9.668], [7.104, 7.242, 11.926], [5.263, 5.698, 18.986], [8.305, 3.568, 19.241], [5.04, 0.23, 21.99], [8.532, 1.492, 23.569], [3.159, 4.084, 20.228], [1.471, 5.11, 19.717], [5.057, 8.876, 15.662], [6.778, 2.643, 23.998], [0.744, 8.006, 17.818], [4.697, 7.145, 20.207], [10.278, 4.077, 22.466], [10.347, 3.96, 20.286], [5.04, 5.48, 21.984], [10.285, 0.201, 23.943], [1.529, 0.235, 21.985], [5.034, 6.739, 23.566], [3.581, 7.406, 15.934], [3.379, 8.948, 20.4], [10.288, 7.892, 23.996], [8.536, 8.208, 22.182], [5.037, 8.206, 22.177], [8.127, 5.64, 19.023], [2.016, 10.116, 18.783], [5.033, 1.492, 23.569], [6.692, 3.803, 20.428], [5.01, 3.444, 19.11], [1.187, 2.152, 17.87], [6.707, 6.909, 18.078], [5.178, 8.329, 18.535], [1.53, 1.492, 23.567], [4.472, 3.589, 17.195], [1.529, 2.959, 22.176], [1.531, 6.743, 23.562], [4.345, 10.302, 16.838], [10.712, 6.815, 20.11], [9.88, 4.681, 15.592], [6.789, 0.202, 23.94], [5.032, 2.954, 22.174], [3.282, 5.45, 23.928], [10.285, 9.329, 22.469], [8.528, 5.485, 21.985], [3.281, 4.073, 22.463], [8.53, 2.958, 22.178], [1.524, 5.483, 21.982], [6.446, 5.831, 12.469], [9.251, 1.818, 19.011], [1.41, 5.171, 17.729], [9.41, 8.627, 16.84], [2.673, 6.825, 19.545], [3.282, 7.89, 23.994], [6.722, 7.533, 20.413], [4.051, 10.237, 18.732], [6.612, 5.614, 16.49], [6.783, 5.45, 23.942], [9.292, 6.781, 15.719], [6.782, 7.892, 23.999], [1.782, 6.873, 16.433], [6.788, 9.325, 22.471], [8.54, 0.234, 21.987], [9.872, 1.85, 17.01], [8.712, 7.047, 20.261], [6.781, 4.077, 22.468], [6.763, 2.835, 18.163], [10.28, 2.644, 23.996], [3.282, 0.2, 23.936], [8.534, 6.74, 23.57], [3.281, 2.641, 23.994], [9.045, 9.579, 14.911], [10.482, 9.388, 20.362], [1.534, 8.209, 22.172], [10.279, 5.451, 23.938], [3.285, 9.325, 22.469], [6.485, 10.186, 14.827], [1.055, 8.122, 15.045], [2.875, 7.63, 13.425], [7.995, 0.532, 12.984], [7.375, 6.55, 14.949], [4.372, 1.531, 19.331], [7.151, 8.101, 16.369], [9.94, -0.098, 17.268], [0.191, 2.891, 15.443], [4.102, 9.401, 13.991], [9.021, 3.838, 17.215], [1.308, 5.394, 15.186], [1.448, 8.416, 19.608], [0.725, 1.294, 19.863], [8.217, 1.549, 15.586], [8.48, 8.094, 18.541], [5.751, 7.257, 14.45], [8.113, 4.728, 14.613], [10.197, 8.317, 13.352], [6.548, 3.304, 15.993], [2.367, 3.421, 16.371], [5.586, 10.463, 12.76]]}, "notes_on_the_results": {"known_limit": "Where our DFT code holds a lanthanide's 4f shell in the core, it uses pslibrary's PAW files with an added f projector. That projector was set by agreement with VASP, so a repeat in VASP isn't wholly independent. "}, "run_times": ["melt and quench of 2 cells with the learned potential PET-MAD, 64 runs (166 atoms): 3,091 to 5,809 s each on 4 vCPUs (AMD EPYC, Intel Xeon).", "r²SCAN relaxation in our DFT code, 128 runs (166 atoms): 147 to 1,119 s each on 16 vCPUs (AMD EPYC, Intel Xeon).", "HSE06 single point in our DFT code, 4 runs (166 atoms): 480 to 665 s each on 16 vCPUs (AMD EPYC)."]}